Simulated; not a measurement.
{"series": "Ions by the loss of OtBu from MH2(OtBu), in the gas", "what_changes": "the central atom, M", "about": "These values are gathered from the members' own records, and the series may have further members that aren't given here. A pair of members is compared in the methods that have both. The methods disagree on it if two put it in opposite orders, each by more than any stated margin, and it's otherwise too close to tell if one is within that margin. Signs are counted likewise. A percentage is null where the mean size is within the margin. Agreement between methods doesn't show that they're right.", "quantities": [{"quantity": "the threshold at 0 K of dissociative attachment, with the electron on what is lost, in eV", "methods_and_checks": ["A threshold is the least energy that an electron has to bring for the parts at rest, with no barrier or resonance calculated, and a negative one means that the step gives out energy. Single points in PySCF, in a triple-zeta basis with diffuse functions (quadruple zeta for CCSD(T)), on ωB97X-D3(BJ) structures, with a shared spin–orbit shift and, unless the value is vertical, zero-point energy. A member may never have been made. Each ion has the lowest form that any start reached. Other isomers weren't searched for, and may lie lower. Thresholds of attachment aren't checked against measurements."], "members": [{"member": "e⁻ + BH2(OtBu) → BH2 + OtBu⁻", "ωB97M-V": 4.28, "PBE0-D3(BJ)": 4.17, "r²SCAN-D4": 4.0, "B2GP-PLYP-D3(BJ)": 4.17, "CCSD(T)": 4.17}, {"member": "e⁻ + AlH2(OtBu) → AlH2 + OtBu⁻", "ωB97M-V": 3.28, "PBE0-D3(BJ)": 3.07, "r²SCAN-D4": 3.03, "B2GP-PLYP-D3(BJ)": 3.23, "CCSD(T)": 3.22}, {"member": "e⁻ + GaH2(OtBu) → GaH2 + OtBu⁻", "ωB97M-V": 2.26, "PBE0-D3(BJ)": 2.22, "r²SCAN-D4": 2.17, "B2GP-PLYP-D3(BJ)": 2.36, "CCSD(T)": 2.34}, {"member": "e⁻ + SiH2(OtBu) → SiH2 + OtBu⁻", "ωB97M-V": 1.86, "PBE0-D3(BJ)": 2.14, "r²SCAN-D4": 2.2, "B2GP-PLYP-D3(BJ)": 2.06, "CCSD(T)": 1.91}, {"member": "e⁻ + PH2(OtBu) → PH2 + OtBu⁻", "ωB97M-V": 1.61, "PBE0-D3(BJ)": 1.52, "r²SCAN-D4": 1.35, "B2GP-PLYP-D3(BJ)": 1.52, "CCSD(T)": 1.5}, {"member": "e⁻ + AsH2(OtBu) → AsH2 + OtBu⁻", "ωB97M-V": 1.0, "PBE0-D3(BJ)": 1.0, "r²SCAN-D4": 0.87, "B2GP-PLYP-D3(BJ)": 1.02, "CCSD(T)": 0.98}, {"member": "e⁻ + SbH2(OtBu) → SbH2 + OtBu⁻", "ωB97M-V": 0.92, "PBE0-D3(BJ)": 0.92, "r²SCAN-D4": 0.81, "B2GP-PLYP-D3(BJ)": 0.96, "CCSD(T)": 0.93}], "agreement": {"margin": 0.05, "all methods": {"on_each_member's_sign": {"agree": 7, "disagree": 0}, "on_each_pair's_order": {"agree": 19, "disagree": 0, "too_close_to_tell": 2}}, "PBE0-D3(BJ) against ωB97M-V": {"on_each_member's_sign": {"agree": 7, "disagree": 0}, "on_each_pair's_order": {"agree": 21, "disagree": 0}, "mean_difference": -0.0243, "mean_absolute_difference_as_percent_of_the_mean_size": 4.8, "mean_absolute_difference_in_changes_between_members_as_percent_of_their_mean_size": 11.6}, "r²SCAN-D4 against ωB97M-V": {"on_each_member's_sign": {"agree": 7, "disagree": 0}, "on_each_pair's_order": {"agree": 20, "disagree": 0, "too_close_to_tell": 1}, "mean_difference": -0.111, "mean_absolute_difference_as_percent_of_the_mean_size": 9.6, "mean_absolute_difference_in_changes_between_members_as_percent_of_their_mean_size": 15.3}, "B2GP-PLYP-D3(BJ) against ωB97M-V": {"on_each_member's_sign": {"agree": 7, "disagree": 0}, "on_each_pair's_order": {"agree": 21, "disagree": 0}, "mean_difference": 0.0157, "mean_absolute_difference_as_percent_of_the_mean_size": 4.0, "mean_absolute_difference_in_changes_between_members_as_percent_of_their_mean_size": 9.2}, "CCSD(T) against ωB97M-V": {"on_each_member's_sign": {"agree": 7, "disagree": 0}, "on_each_pair's_order": {"agree": 20, "disagree": 0, "too_close_to_tell": 1}, "mean_difference": -0.0229, "mean_absolute_difference_as_percent_of_the_mean_size": 2.9, "mean_absolute_difference_in_changes_between_members_as_percent_of_their_mean_size": 6.3}}}, {"quantity": "the threshold at 0 K of dissociative ionisation, in eV", "methods_and_checks": ["A threshold is the least energy that an electron has to bring for the parts at rest, with no barrier or resonance calculated, and a negative one means that the step gives out energy. Single points in PySCF, in a triple-zeta basis with diffuse functions (quadruple zeta for CCSD(T)), on ωB97X-D3(BJ) structures, with a shared spin–orbit shift and, unless the value is vertical, zero-point energy. A member may never have been made. Each ion has the lowest form that any start reached. Other isomers weren't searched for, and may lie lower. The check that follows covers only the members that are marked as within it. On 16 measured thresholds of dissociative ionisation (of halomethanes, three hydrides and three carbonyls), ωB97M-V is off by a mean of 0.25 eV (2.1%), which passes the limit of 3% that was set beforehand, as do its trends."], "members": [{"member": "e⁻ + BH2(OtBu) → BH2⁺ + OtBu + 2 e⁻", "ωB97M-V": 14.22, "PBE0-D3(BJ)": 14.26, "r²SCAN-D4": 14.26, "B2GP-PLYP-D3(BJ)": 14.2, "CCSD(T)": 14.27}, {"member": "e⁻ + AlH2(OtBu) → AlH2⁺ + OtBu + 2 e⁻", "ωB97M-V": 12.02, "PBE0-D3(BJ)": 11.95, "r²SCAN-D4": 12.02, "B2GP-PLYP-D3(BJ)": 12.12, "CCSD(T)": 12.2}, {"member": "e⁻ + GaH2(OtBu) → GaH2⁺ + OtBu + 2 e⁻", "ωB97M-V": 10.99, "PBE0-D3(BJ)": 10.92, "r²SCAN-D4": 11.04, "B2GP-PLYP-D3(BJ)": 11.14, "CCSD(T)": 11.23}, {"member": "e⁻ + SiH2(OtBu) → SiH2⁺ + OtBu + 2 e⁻", "ωB97M-V": 12.68, "PBE0-D3(BJ)": 12.74, "r²SCAN-D4": 12.78, "B2GP-PLYP-D3(BJ)": 12.79, "CCSD(T)": 12.9}, {"member": "e⁻ + PH2(OtBu) → PH2⁺ + OtBu + 2 e⁻", "ωB97M-V": 13.07, "PBE0-D3(BJ)": 13.18, "r²SCAN-D4": 13.22, "B2GP-PLYP-D3(BJ)": 13.14, "CCSD(T)": 13.17}, {"member": "e⁻ + AsH2(OtBu) → AsH2⁺ + OtBu + 2 e⁻", "ωB97M-V": 12.08, "PBE0-D3(BJ)": 12.16, "r²SCAN-D4": 12.25, "B2GP-PLYP-D3(BJ)": 12.2, "CCSD(T)": 12.21}, {"member": "e⁻ + SbH2(OtBu) → SbH2⁺ + OtBu + 2 e⁻", "ωB97M-V": 11.33, "PBE0-D3(BJ)": 11.32, "r²SCAN-D4": 11.4, "B2GP-PLYP-D3(BJ)": 11.4, "CCSD(T)": 11.42}], "agreement": {"margin": 0.05, "all methods": {"on_each_member's_sign": {"agree": 7, "disagree": 0}, "on_each_pair's_order": {"agree": 20, "disagree": 0, "too_close_to_tell": 1}}, "PBE0-D3(BJ) against ωB97M-V": {"on_each_member's_sign": {"agree": 7, "disagree": 0}, "on_each_pair's_order": {"agree": 21, "disagree": 0}, "mean_difference": 0.02, "mean_absolute_difference_as_percent_of_the_mean_size": 0.5, "mean_absolute_difference_in_changes_between_members_as_percent_of_their_mean_size": 6.6}, "r²SCAN-D4 against ωB97M-V": {"on_each_member's_sign": {"agree": 7, "disagree": 0}, "on_each_pair's_order": {"agree": 21, "disagree": 0}, "mean_difference": 0.0829, "mean_absolute_difference_as_percent_of_the_mean_size": 0.7, "mean_absolute_difference_in_changes_between_members_as_percent_of_their_mean_size": 5.6}, "B2GP-PLYP-D3(BJ) against ωB97M-V": {"on_each_member's_sign": {"agree": 7, "disagree": 0}, "on_each_pair's_order": {"agree": 21, "disagree": 0}, "mean_difference": 0.0857, "mean_absolute_difference_as_percent_of_the_mean_size": 0.7, "mean_absolute_difference_in_changes_between_members_as_percent_of_their_mean_size": 4.7}, "CCSD(T) against ωB97M-V": {"on_each_member's_sign": {"agree": 7, "disagree": 0}, "on_each_pair's_order": {"agree": 20, "disagree": 0, "too_close_to_tell": 1}, "mean_difference": 0.144, "mean_absolute_difference_as_percent_of_the_mean_size": 1.2, "mean_absolute_difference_in_changes_between_members_as_percent_of_their_mean_size": 6.6}}}, {"quantity": "the threshold at 0 K of dissociative attachment, with the electron on what remains, in eV", "methods_and_checks": ["A threshold is the least energy that an electron has to bring for the parts at rest, with no barrier or resonance calculated, and a negative one means that the step gives out energy. Single points in PySCF, in a triple-zeta basis with diffuse functions (quadruple zeta for CCSD(T)), on ωB97X-D3(BJ) structures, with a shared spin–orbit shift and, unless the value is vertical, zero-point energy. A member may never have been made. Each ion has the lowest form that any start reached. Other isomers weren't searched for, and may lie lower. Thresholds of attachment aren't checked against measurements."], "members": [{"member": "e⁻ + BH2(OtBu) → BH2⁻ + OtBu", "note": "The singlet of BH2⁻ lies too close to its triplet to be sure of its spin.", "ωB97M-V": 5.79, "PBE0-D3(BJ)": 5.43, "r²SCAN-D4": 5.22, "B2GP-PLYP-D3(BJ)": 5.85, "CCSD(T)": 5.8}, {"member": "e⁻ + AlH2(OtBu) → AlH2⁻ + OtBu", "ωB97M-V": 3.95, "PBE0-D3(BJ)": 3.74, "r²SCAN-D4": 3.8, "B2GP-PLYP-D3(BJ)": 4.13, "CCSD(T)": 3.99}, {"member": "e⁻ + GaH2(OtBu) → GaH2⁻ + OtBu", "ωB97M-V": 2.85, "PBE0-D3(BJ)": 2.76, "r²SCAN-D4": 2.77, "B2GP-PLYP-D3(BJ)": 3.12, "CCSD(T)": 3.04}, {"member": "e⁻ + SiH2(OtBu) → SiH2⁻ + OtBu", "ωB97M-V": 2.66, "PBE0-D3(BJ)": 2.56, "r²SCAN-D4": 2.53, "B2GP-PLYP-D3(BJ)": 2.86, "CCSD(T)": 2.73}, {"member": "e⁻ + PH2(OtBu) → PH2⁻ + OtBu", "ωB97M-V": 2.16, "PBE0-D3(BJ)": 2.04, "r²SCAN-D4": 1.94, "B2GP-PLYP-D3(BJ)": 2.24, "CCSD(T)": 2.17}, {"member": "e⁻ + AsH2(OtBu) → AsH2⁻ + OtBu", "ωB97M-V": 1.58, "PBE0-D3(BJ)": 1.5, "r²SCAN-D4": 1.42, "B2GP-PLYP-D3(BJ)": 1.72, "CCSD(T)": 1.65}, {"member": "e⁻ + SbH2(OtBu) → SbH2⁻ + OtBu", "ωB97M-V": 1.38, "PBE0-D3(BJ)": 1.29, "r²SCAN-D4": 1.25, "B2GP-PLYP-D3(BJ)": 1.55, "CCSD(T)": 1.49}], "agreement": {"margin": 0.05, "all methods": {"on_each_member's_sign": {"agree": 7, "disagree": 0}, "on_each_pair's_order": {"agree": 21, "disagree": 0}}, "PBE0-D3(BJ) against ωB97M-V": {"on_each_member's_sign": {"agree": 7, "disagree": 0}, "on_each_pair's_order": {"agree": 21, "disagree": 0}, "mean_difference": -0.15, "mean_absolute_difference_as_percent_of_the_mean_size": 5.2, "mean_absolute_difference_in_changes_between_members_as_percent_of_their_mean_size": 5.9}, "r²SCAN-D4 against ωB97M-V": {"on_each_member's_sign": {"agree": 7, "disagree": 0}, "on_each_pair's_order": {"agree": 21, "disagree": 0}, "mean_difference": -0.206, "mean_absolute_difference_as_percent_of_the_mean_size": 7.1, "mean_absolute_difference_in_changes_between_members_as_percent_of_their_mean_size": 9.0}, "B2GP-PLYP-D3(BJ) against ωB97M-V": {"on_each_member's_sign": {"agree": 7, "disagree": 0}, "on_each_pair's_order": {"agree": 21, "disagree": 0}, "mean_difference": 0.157, "mean_absolute_difference_as_percent_of_the_mean_size": 5.4, "mean_absolute_difference_in_changes_between_members_as_percent_of_their_mean_size": 4.9}, "CCSD(T) against ωB97M-V": {"on_each_member's_sign": {"agree": 7, "disagree": 0}, "on_each_pair's_order": {"agree": 21, "disagree": 0}, "mean_difference": 0.0714, "mean_absolute_difference_as_percent_of_the_mean_size": 2.5, "mean_absolute_difference_in_changes_between_members_as_percent_of_their_mean_size": 4.1}}}]}